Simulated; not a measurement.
{"formula": "Co4Al5Si", "space_group": "C2/m", "property": "Bader charges", "method": {"name": "r²SCAN, with Bader's analysis of the density", "program": "our DFT code", "known_error": "In our tests on over 100 crystals, our DFT code's and VASP's mean charges of an element differed by 0.01 e in the median, and by about 0.3 e at most, in perchlorates, where our DFT code's match a calculation with all the electrons."}, "notes": ["Sites are numbered by element in the order of the structure's list, and are given only where an element's atoms differ by 0.05 e or more.", "A Bader charge is not an oxidation state: in a salt it's usually smaller, and in an alloy it also counts how the atoms share the space.", "Our own script averages the atoms' charges, and gives any maximum of the density on a bond between two like atoms of a non-metal or metalloid to those atoms.", "Electrons between the atoms, as in an electride, count as an atom's unless the density has a maximum there.", "The remaining notes are on the crystal's structure and ground state.", "r²SCAN puts the magnetic metals Cr, Fe and Co too low in energy beside many of their compounds, so one that has been made can seem unstable, most of all where that element is among its competing phases."], "structure": {"cell": {"a": 12.007, "b": 3.962, "c": 5.465, "beta": 91.25}, "sites": [["Co", "4i", 0.1573, 0, 0.7424], ["Co", "4i", 0.4919, 0, 0.2601], ["Al", "2a", 0, 0, 0], ["Al", "4i", 0.3268, 0, 0.5116], ["Al", "4i", 0.3281, 0, 0.9941], ["Si", "2c", 0, 0, 0.5]], "relaxed_in": "r²SCAN", "starting_structure": "a calculated one from the Alexandria database"}, "values": {"mean_charges_e": {"Co": -2.32, "Al": 1.85, "Si": 0.01}, "charges_of_unlike_sites_e": {"Co1": -2.88, "Co2": -1.75, "Al1": 1.92, "Al2": 1.87, "Al3": 1.8}, "mean_basin_volumes_Å3": {"Co": 20.6, "Al": 6.7, "Si": 14.0}}, "ground_state": {"method": "r²SCAN", "program": "our DFT code", "energy_above_hull_meV_per_atom": 99, "magnetic_order": "none"}, "run_times": {"this_property": ["Our DFT code, r²SCAN single point with Bader charges (10 atoms, 648 k-points): 23 s on 16 vCPUs (AMD EPYC)."]}}